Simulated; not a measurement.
{"material": "amorphous Al₂O₃ on 4H-SiC", "family": "amorphous insulators on GaN and silicon carbide", "design": {"channel": "4H-SiC", "host": "Al", "guest": null, "share": 0.5, "nitrogen": 0}, "what": "one cell of amorphous Al₂O₃", "formula": "Al50O75", "method": "Quenched from the melt with the learned potential PET-MAD, which also gave the vibrations, and relaxed with its cell in r²SCAN (our DFT code). The gap with vibrations is from one snapshot, so its difference from the gap at rest is noisy. A gap is at Γ. It passes over one filled level for every 20 anions, and up to as many empty ones that are spread over fewer than ten atoms. Our DFT code is version 0.2.0, and VASP is version 6.6.1, in our patched build r10. PET-MAD gives forces in two ways, as the gradient of its energy and by a quicker direct prediction, which needn't agree with it. This cell was quenched with the gradient, and the glasses in the method's own check against measurements with the direct forces. The optical permittivity is from r²SCAN in VASP.", "check_against_measurements": {"summary": "Barriers for holes were compared with 18 photoemission values from three groups, mostly of simple oxides on GaN. A change of insulator within one group's values was 0.63 eV off, against 1.03 eV for predicting no change, but among the metal oxides alone it was hardly better than predicting no change. Barriers for electrons failed the same check (1.6 eV off, no better than no change), and oxynitrides, the interface's own dipole and the other properties are unchecked.", "properties": {"barrier for holes": {"bar": "missed, with an error in a change of 0.63 eV, where 0.5 was allowed and predicting no change gives 1.03", "least_change_taken_as_resolved": "0.65 eV"}}, "failed": {"barrier for electrons": "an error in a change of 1.63 eV, against a bar of 0.50 and 1.60 for predicting no change"}}, "known_limit": "Against 12 measured cases on GaN and SiC, ten of this method's conduction edges were within about 0.8 eV, as often high as low. MgO's was about 3 eV too low, and that of an oxide of Al and Ti 1.5 eV too high. So a change in the barrier for electrons between insulators was no better than predicting none.", "caveats": ["By our own rule, a cell is partly crystallised if its cations' strongest Bragg peak is over half a perfect crystal's. Glassy ones have 0.15 to 0.4 of it, and some lie between.", "The hybrid's gaps of these glasses can miss those of real films by about 2 eV either way. Silica's is 9.9 eV against a measured 8.9 (Afanas'ev and Stesmans, 2000), and MgO's barriers on GaN are 2.3 eV for holes and 0.1 for electrons, against a measured 1.2 and 2.8 (Supardan and colleagues, 2019)."], "quench_ps": 13.8, "partly_crystallised": false, "density_g_cm3": 2.837, "optical_permittivity_zz": 2.595, "gap_ev": {"r2scan": 4.263, "hse06": 5.323, "dielectric_dependent_pbe0": 7.431, "dielectric_dependent_pbe0_with_vibrations": 6.99}, "cations": {"Al": {"anions_around": 4.36, "median_bond_angstrom": 1.802}}, "largest_force_left_ev_angstrom": 0.022, "structure_from_learned_potential": {"lattice_angstrom": [[11.494, 0.0, 0.0], [0.0, 11.494, 0.0], [0.0, 0.0, 11.494]], "sites_fractional": [["O", 0.1565, 0.0751, 0.2755], ["O", 0.0544, 0.9798, 0.7519], ["O", 0.4668, 0.0519, 0.5607], ["O", 0.4984, 0.3084, 0.558], ["Al", 0.2905, 0.163, 0.2708], ["O", 0.3854, 0.1156, 0.157], ["Al", 0.2342, 0.309, 0.6829], ["O", 0.0961, 0.2233, 0.6803], ["Al", 0.6032, 0.2844, 0.6647], ["O", 0.5241, 0.5443, 0.5958], ["O", 0.7171, 0.5564, 0.1308], ["O", 0.3186, 0.4638, 0.6857], ["Al", 0.4062, 0.864, 0.7873], ["O", 0.0951, 0.8199, 0.8906], ["Al", 0.6932, 0.2312, 0.1204], ["O", 0.2036, 0.2593, 0.0632], ["Al", 0.3515, 0.6735, 0.4164], ["Al", 0.4081, 0.994, 0.4351], ["Al", 0.5806, 0.4857, 0.1018], ["Al", 0.1925, 0.6419, 0.1939], ["Al", 0.1514, 0.2111, 0.9227], ["Al", 0.9496, 0.2805, 0.6767], ["Al", 0.8231, 0.4476, 0.0986], ["Al", 0.2424, 0.4576, 0.9155], ["O", 0.3257, 0.6944, 0.5862], ["Al", 0.8417, 0.6561, 0.4256], ["Al", 0.8822, 0.8583, 0.3421], ["O", 0.9839, 0.6014, 0.4428], ["Al", 0.1079, 0.3826, 0.1282], ["O", 0.5064, 0.8518, 0.6687], ["O", 0.6027, 0.7313, 0.2233], ["Al", 0.3581, 0.26, 0.0764], ["O", 0.5147, 0.7284, 0.0201], ["O", 0.2769, 0.906, 0.7069], ["Al", 0.7458, 0.0844, 0.3285], ["O", 0.0079, 0.1979, 0.9541], ["Al", 0.5491, 0.6492, 0.8919], ["Al", 0.0796, 0.7192, 0.4346], ["O", 0.6413, 0.1397, 0.6858], ["O", 0.7384, 0.5472, 0.7769], ["O", 0.3427, 0.3072, 0.235], ["O", 0.9336, 0.3609, 0.4118], ["Al", 0.843, 0.9772, 0.0467], ["Al", 0.743, 0.7096, 0.1717], ["O", 0.392, 0.7412, 0.2779], ["O", 0.3471, 0.1956, 0.7035], ["O", 0.6765, 0.6987, 0.6232], ["O", 0.9659, 0.4249, 0.6437], ["O", 0.7865, 0.3311, 0.1954], ["O", 0.8888, 0.6214, 0.9522], ["O", 0.7955, 0.3718, 0.9681], ["Al", 0.5182, 0.0387, 0.1787], ["Al", 0.6833, 0.5354, 0.6194], ["O", 0.449, 0.6801, 0.7787], ["O", 0.3669, 0.409, 0.9941], ["O", 0.2323, 0.0818, 0.8825], ["O", 0.8474, 0.7968, 0.4866], ["O", 0.2057, 0.3309, 0.8361], ["O", 0.4628, 0.5294, 0.1879], ["Al", 0.8018, 0.6725, 0.8405], ["O", 0.7113, 0.1356, 0.4612], ["Al", 0.2115, 0.7333, 0.9638], ["Al", 0.3778, 0.1222, 0.8351], ["Al", 0.7457, 0.3939, 0.8069], ["O", 0.1133, 0.0323, 0.5174], ["Al", 0.8657, 0.2282, 0.9356], ["O", 0.5626, 0.9614, 0.0602], ["O", 0.0942, 0.6901, 0.0846], ["Al", 0.9258, 0.4689, 0.5086], ["O", 0.1129, 0.468, 0.9944], ["O", 0.1083, 0.7721, 0.5691], ["O", 0.9043, 0.1375, 0.6192], ["O", 0.0377, 0.8559, 0.354], ["O", 0.5962, 0.3334, 0.814], ["O", 0.6698, 0.7475, 0.8812], ["O", 0.9634, 0.9923, 0.1342], ["Al", 0.7595, 0.095, 0.5946], ["O", 0.7641, 0.9378, 0.3065], ["Al", 0.6266, 0.8386, 0.0079], ["Al", 0.9641, 0.8765, 0.8247], ["Al", 0.1444, 0.9672, 0.3911], ["Al", 0.0159, 0.1112, 0.2067], ["O", 0.3471, 0.1306, 0.406], ["O", 0.8474, 0.2737, 0.7914], ["O", 0.9636, 0.4822, 0.1402], ["Al", 0.4416, 0.6826, 0.1466], ["Al", 0.4043, 0.4364, 0.5508], ["O", 0.8452, 0.713, 0.2832], ["Al", 0.0095, 0.5792, 0.0271], ["O", 0.6367, 0.1321, 0.2219], ["O", 0.2042, 0.4863, 0.21], ["Al", 0.2409, 0.8335, 0.582], ["O", 0.4978, 0.9555, 0.315], ["O", 0.5594, 0.5105, 0.9507], ["O", 0.7166, 0.9494, 0.6326], ["Al", 0.5629, 0.9996, 0.6731], ["Al", 0.5251, 0.805, 0.3257], ["O", 0.2998, 0.6779, 0.0867], ["Al", 0.0483, 0.081, 0.6382], ["O", 0.3703, 0.5148, 0.4111], ["O", 0.8618, 0.9506, 0.9025], ["Al", 0.3878, 0.1964, 0.5486], ["O", 0.7805, 0.1374, 0.0305], ["O", 0.8739, 0.7738, 0.7442], ["Al", 0.9047, 0.292, 0.2895], ["O", 0.8882, 0.1395, 0.2966], ["Al", 0.3461, 0.4544, 0.269], ["O", 0.764, 0.8331, 0.0806], ["O", 0.4962, 0.7447, 0.4603], ["O", 0.5785, 0.331, 0.0787], ["Al", 0.3194, 0.6096, 0.7243], ["O", 0.2393, 0.6068, 0.8586], ["O", 0.308, 0.8455, 0.908], ["Al", 0.5205, 0.7085, 0.6104], ["Al", 0.5046, 0.3558, 0.9321], ["O", 0.7157, 0.3829, 0.6435], ["O", 0.781, 0.5399, 0.4959], ["O", 0.2843, 0.8981, 0.443], ["Al", 0.7788, 0.8117, 0.6248], ["O", 0.2856, 0.3184, 0.5338], ["O", 0.0313, 0.2687, 0.201], ["O", 0.1994, 0.6766, 0.3481], ["O", 0.4327, 0.2134, 0.9443], ["O", 0.4729, 0.0054, 0.8086], ["Al", 0.1874, 0.9366, 0.8333]]}, "structure_after_r2scan": {"lattice_angstrom": [[11.453, 0.007, -0.133], [0.007, 11.315, 0.293], [-0.133, 0.293, 11.522]], "sites_fractional": [["O", 0.1545, 0.0709, 0.2567], ["O", 0.0544, 0.9825, 0.7448], ["O", 0.4645, 0.0576, 0.5585], ["O", 0.4966, 0.3096, 0.5609], ["Al", 0.2843, 0.1672, 0.26], ["O", 0.3873, 0.1174, 0.1577], ["Al", 0.2311, 0.3068, 0.6873], ["O", 0.0962, 0.2241, 0.6702], ["Al", 0.605, 0.286, 0.6668], ["O", 0.525, 0.5416, 0.6067], ["O", 0.7126, 0.5562, 0.129], ["O", 0.3174, 0.4592, 0.6965], ["Al", 0.404, 0.8602, 0.7824], ["O", 0.0936, 0.8204, 0.8918], ["Al", 0.6978, 0.234, 0.1178], ["O", 0.2127, 0.2582, 0.0764], ["Al", 0.3507, 0.6771, 0.4174], ["Al", 0.4065, 0.0002, 0.4332], ["Al", 0.5774, 0.4823, 0.1018], ["Al", 0.1947, 0.6481, 0.1994], ["Al", 0.1553, 0.2007, 0.9446], ["Al", 0.9512, 0.2838, 0.672], ["Al", 0.8263, 0.4567, 0.0897], ["Al", 0.2351, 0.4528, 0.9127], ["O", 0.3255, 0.6926, 0.5865], ["Al", 0.8419, 0.6731, 0.4222], ["Al", 0.9008, 0.8763, 0.2766], ["O", 0.9809, 0.602, 0.4329], ["Al", 0.1128, 0.3889, 0.1405], ["O", 0.5016, 0.8527, 0.6645], ["O", 0.5997, 0.7321, 0.2244], ["Al", 0.3715, 0.2658, 0.0788], ["O", 0.5117, 0.7268, 0.0187], ["O", 0.2732, 0.9074, 0.7015], ["Al", 0.7485, 0.0773, 0.3232], ["O", 0.0141, 0.1722, 0.0066], ["Al", 0.5445, 0.6508, 0.8936], ["Al", 0.0767, 0.7204, 0.4336], ["O", 0.6443, 0.1391, 0.6826], ["O", 0.749, 0.5418, 0.7779], ["O", 0.355, 0.3105, 0.2348], ["O", 0.9192, 0.3524, 0.4185], ["Al", 0.834, 0.9736, 0.0441], ["Al", 0.7374, 0.7068, 0.1714], ["O", 0.392, 0.745, 0.2771], ["O", 0.344, 0.1915, 0.7069], ["O", 0.6745, 0.6991, 0.6319], ["O", 0.9664, 0.4315, 0.6387], ["O", 0.7895, 0.3341, 0.1913], ["O", 0.8772, 0.6069, 0.9661], ["O", 0.7984, 0.3618, 0.9717], ["Al", 0.5195, 0.0398, 0.1788], ["Al", 0.6883, 0.5376, 0.6208], ["O", 0.4422, 0.6812, 0.7811], ["O", 0.3679, 0.4104, 0.9852], ["O", 0.2316, 0.0763, 0.8903], ["O", 0.8513, 0.7985, 0.4963], ["O", 0.191, 0.3219, 0.843], ["O", 0.4655, 0.5288, 0.1889], ["Al", 0.7967, 0.6693, 0.8456], ["O", 0.7155, 0.1301, 0.4518], ["Al", 0.2128, 0.7314, 0.9635], ["Al", 0.3795, 0.1168, 0.841], ["Al", 0.7562, 0.3866, 0.809], ["O", 0.1039, 0.0358, 0.5044], ["Al", 0.8763, 0.2187, 0.9473], ["O", 0.5579, 0.962, 0.0618], ["O", 0.0931, 0.6937, 0.0869], ["Al", 0.9188, 0.4709, 0.5008], ["O", 0.1126, 0.468, 0.9994], ["O", 0.1081, 0.7674, 0.5679], ["O", 0.9006, 0.143, 0.6184], ["O", 0.041, 0.8566, 0.3461], ["O", 0.6033, 0.329, 0.8156], ["O", 0.6654, 0.7485, 0.8801], ["O", 0.9483, 0.9692, 0.1508], ["Al", 0.7583, 0.0946, 0.59], ["O", 0.763, 0.9304, 0.2993], ["Al", 0.6171, 0.8423, 0.0018], ["Al", 0.963, 0.8826, 0.8249], ["Al", 0.1421, 0.9714, 0.3829], ["Al", 0.0143, 0.1162, 0.1811], ["O", 0.3346, 0.1363, 0.4034], ["O", 0.8721, 0.2723, 0.8033], ["O", 0.9667, 0.4821, 0.147], ["Al", 0.4438, 0.6862, 0.1504], ["Al", 0.4032, 0.4388, 0.5578], ["O", 0.8511, 0.7203, 0.2716], ["Al", 0.011, 0.5812, 0.033], ["O", 0.6381, 0.1319, 0.2181], ["O", 0.2086, 0.4896, 0.2182], ["Al", 0.2387, 0.8335, 0.5792], ["O", 0.498, 0.959, 0.3189], ["O", 0.5635, 0.5084, 0.9478], ["O", 0.7148, 0.9479, 0.6353], ["Al", 0.5635, 0.9989, 0.6718], ["Al", 0.5274, 0.8061, 0.3277], ["O", 0.3002, 0.6808, 0.0899], ["Al", 0.046, 0.0845, 0.6251], ["O", 0.3752, 0.5174, 0.4145], ["O", 0.874, 0.9673, 0.904], ["Al", 0.3813, 0.1991, 0.5484], ["O", 0.78, 0.131, 0.0347], ["O", 0.8715, 0.7768, 0.7559], ["Al", 0.9074, 0.2905, 0.2913], ["O", 0.889, 0.1356, 0.2794], ["Al", 0.3528, 0.4547, 0.2758], ["O", 0.7578, 0.8318, 0.0717], ["O", 0.4961, 0.7433, 0.4622], ["O", 0.572, 0.3264, 0.0785], ["Al", 0.3141, 0.6082, 0.726], ["O", 0.2329, 0.6066, 0.8569], ["O", 0.3087, 0.8434, 0.9034], ["Al", 0.519, 0.7078, 0.6132], ["Al", 0.5065, 0.3566, 0.9255], ["O", 0.7238, 0.3796, 0.6463], ["O", 0.7766, 0.55, 0.4918], ["O", 0.2828, 0.9012, 0.4414], ["Al", 0.7811, 0.8103, 0.6248], ["O", 0.2824, 0.3254, 0.5382], ["O", 0.0405, 0.273, 0.2149], ["O", 0.1994, 0.6793, 0.3515], ["O", 0.4324, 0.2131, 0.943], ["O", 0.4756, 0.0001, 0.809], ["Al", 0.1874, 0.9356, 0.8283]]}, "run_times": ["r²SCAN and HSE06 on the channel's crystal in our DFT code (8 atoms): 8 s on 16 vCPUs (Intel Xeon).", "melt and quench of the insulator on the channel with PET-MAD, 10 runs (295 atoms): 689 to 2,245 s each on 16 vCPUs (AMD EPYC, Intel Xeon).", "r²SCAN relaxation of the stack in our DFT code, 10 runs (391 atoms): 114 to 280 s each on 16 vCPUs (AMD EPYC, Intel Xeon).", "melt, quench and vibrations of the glass with PET-MAD, on its energy's gradient, 6 runs (125 atoms): 4,815 to 4,886 s each on 4 vCPUs (AMD EPYC).", "r²SCAN relaxation of the glass in our DFT code, 6 runs (125 atoms): 53 to 286 s each on 16 vCPUs (AMD EPYC).", "levels of the glass in our DFT code, once with HSE06 and twice with dielectric-dependent PBE0, 6 runs (125 atoms): 140 to 307 s each on 16 vCPUs (AMD EPYC, Intel Xeon)."]}